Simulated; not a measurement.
{"formula": "EuZn2Ge2", "space_group": "I4/mmm", "property": "electric field gradients and quadrupole couplings", "method": {"name": "r²SCAN", "program": "dft", "known_error": "In our tests on 74 crystals, none a known magnet or with a U, 83 quadrupole couplings lay typically 10% from the measured ones, but small ones can be far off, and in four salts with nearly degenerate d orbitals Fe's Mössbauer splittings were mostly 1.6 to 3 times too large."}, "notes": ["The gradients are for atoms at rest. Vzz is the tensor's principal value of largest size. A coupling is the size of eQVzz/h, for the isotope's tabulated quadrupole moment Q (Stone, IAEA, INDC(NDS)-0833, 2021).", "Spin–orbit coupling is left out, which can move the gradients at and beside Eu. In our tests it moved some heavy elements' by next to nothing, and Bi's in Bi₂Se₃ by over half.", "We haven't compared a gradient at Eu with measurement, so the known error doesn't cover it.", "The gradients are those of the magnetic state, whose order, uneven filling of the orbitals or slight distortion can give a site a gradient or an asymmetry that the structure's symmetry forbids. Where it makes a site's atoms differ, the largest is given. An NQR line leaves out the hyperfine field of that order, which would split it.", "The remaining notes are on the crystal's structure and ground state.", "A real form can lie above another if it is made at high pressure or temperature. DFT can also misrank two forms, as r²SCAN puts rutile above anatase, and hcp Co above bcc.", "r²SCAN puts Eu's filled 4f levels too high, which narrows the gap of a compound of divalent Eu or closes it, and its volume can be 5% too small.", "r²SCAN can choose the wrong magnetic order in a metal."], "caution": "Some of these results are doubtful; see the notes after them.", "structure": {"cell": {"a": 4.302, "c": 10.554}, "sites": [["Eu", "2a", 0, 0, 0], ["Zn", "4d", 0, 0.5, 0.25], ["Ge", "4e", 0, 0, 0.3812]], "relaxed_in": "r²SCAN", "starting_structure": "a calculated one from the Materials Project"}, "values": {"sites": {"Eu": {"Vzz_1e21_V_per_m2": 4.18, "asymmetry": 0.0, "isotope": "151Eu", "quadrupole_coupling_size_MHz": 91.2, "highest_NQR_line_MHz": 27.4}, "Zn": {"Vzz_1e21_V_per_m2": -2.43, "asymmetry": 0.0, "Vzz_axis": "along c", "isotope": "67Zn", "quadrupole_coupling_size_MHz": 7.17, "highest_NQR_line_MHz": 2.15}, "Ge": {"Vzz_1e21_V_per_m2": 8.0, "asymmetry": 0.0, "isotope": "73Ge", "quadrupole_coupling_size_MHz": 37.9, "highest_NQR_line_MHz": 6.32}}}, "ground_state": {"method": "r²SCAN", "program": "dft", "energy_above_hull_meV_per_atom": 6, "magnetic_order": "ferromagnetic"}, "notes_on_the_results": {"notes": ["At Eu and Ge, a coarser mesh of k-points may change the gradient by up to a quarter, or by 0.04 × 10²¹ V/m² where it is small.", "The remaining notes are on the crystal's structure and ground state.", "The crystal lies 6 meV per atom above another structure of this formula, one from the Materials Project in space group P4/nmm."]}, "run_times": {"this_property": ["r²SCAN single point with electric field gradients (5 atoms, 4,000 k-points, spin-polarised): 61 s on 16 vCPUs (AMD EPYC).", "r²SCAN single point with electric field gradients (5 atoms, 1,944 k-points, spin-polarised): 75 s on 4 vCPUs (AMD EPYC).", "Together these used 21 vCPU-minutes."]}}